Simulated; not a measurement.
{"formula": "HgMnCl4", "space_group": "R-3m", "property": "band gap", "method": {"name": "HSE06, without phonons or spin–orbit coupling, but for the values that name the coupling", "program": "dft", "known_error": "We have no test on such magnets, and in our tests on 44 magnetic insulators of 3d metals HSE06 missed the measured gap by 0.7 eV on average."}, "notes": ["Excitations within a partly filled d shell can absorb light far below this gap.", "That is with the moments along c, and is only an estimate, since a magnet's band edges may be other states in the two methods.", "The remaining notes are on the crystal's structure and ground state.", "r²SCAN+U+rVV10 can choose the wrong magnetic order, or give one to a crystal that really has none."], "caution": "The crystal's structure or ground state is in some doubt; see the notes after the results.", "values": {"band_gap_eV": 3.43, "gap_type": "direct", "valence_top_at": "Γ", "conduction_bottom_at": "Γ", "least_direct_gap_eV": 3.43, "band_gap_with_spin_orbit_eV": 3.42, "sizes_of_the_largest_moments_within_atomic_spheres_μB": {"Mn": 4.53}}, "structure": {"cell": {"a": 3.787, "c": 35.011}, "sites": [["Hg", "3a", 0, 0, 0], ["Mn", "3b", 0, 0, 0.5], ["Cl", "6c", 0, 0, 0.2051], ["Cl", "6c", 0, 0, 0.377]], "relaxed_in": "r²SCAN+U+rVV10 (U = 1.7 eV on Mn)", "starting_structure": "a calculated one, made by putting other elements into a structure from the Materials Project or the Crystallography Open Database and relaxing it with the learned potential PET-OMat"}, "ground_state": {"method": "r²SCAN+U+rVV10", "program": "dft", "energy_above_hull_meV_per_atom": 22, "band_gap_eV": 2.61, "band_gap_with_spin_orbit_eV": 2.6, "magnetic_order": "ferromagnetic", "kind_of_order_is_decided_in_this_method": false}, "notes_on_the_results": {"notes": ["Both edges belong to the majority spin.", "The gap with spin–orbit coupling is HSE06's, less the 0.01 eV that the coupling takes from the gap in r²SCAN+U+rVV10 on this structure.", "The remaining notes are on the crystal's structure and ground state.", "The magnetic order is undecided, since the lowest states are too close to rank with confidence."]}, "run_times": {"this_property": ["HSE06 single point with band energies (6 atoms, 64 k-points, bands at 3 k-points, spin-polarised): 25 s on 16 vCPUs (Intel Xeon)."]}}